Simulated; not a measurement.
{"material": "amorphous SiO₂/largely crystalline HfO₂ with an oxide layer of 75% Ta and 25% Be", "family": "dipole layers between amorphous silica and largely crystalline hafnia", "design": {"dopant": "Ta", "codopant": "Be", "share": 25}, "added_cations_1e14_per_cm2": {"Be": 1.81, "Ta": 5.44}, "method": "Learned potentials made this structure. NEP89 quenched the two films, and PET-MAD relaxed them, and then, with every mass set to 25 u, melted the middle of the stack at 5000 K, held it at 3200 K for 4.5 ps, cooled it to 1400 K in 9 ps and then to 100 K, and relaxed it. r²SCAN at 500 eV (PAW, Γ point, dipole correction) then relaxed it for up to 12 steps, towards 0.12 eV/Å. Atoms tagged 0 stayed where the potentials put them, and those tagged 2 moved as one body. The undoped stacks' and crystalline oxides' values were calculated beforehand in the DFT code, with the same PAW files. A threshold shift is the vacuum step of a blank, which is the same stack with a layer of HfO₂, less this stack's.", "check_against_measurements": "This method missed its check: for six elements, differences between mean shifts were 0.32 V off, where 0.25 was allowed and predicting no change gives 0.44. That supports a large change's direction, and not its size. The other quantities are unchecked. No measured shift was compared for Be.", "limits": "There is no silicon channel, gate metal or fixed charge, and the layer was put at the interface by hand. The potentials have no explicit long-range electrostatics. PET-MAD's energies favour large dipoles more than r²SCAN's do, so it probably exaggerates differences between layers. The slab's free faces can set its gap. The melt's height is fixed by an assumed volume for each oxide, which the added thickness mostly repeats.", "note": "This is one small glass. Its step scatters from glass to glass by 0.6 to 1.2 V, depending on the layer, so only the mean of many is a prediction. A state's shares are as the DFT code divides it among the atoms, and another division would give other shares.", "zero_of_the_shifts": "The blank only adds HfO₂ to HfO₂, which should shift nothing, yet its vacuum step lies 0.26 ± 0.05 V from that of the stack with no layer, for an unknown cause. So the zero of these shifts is unsure by about that much, and those from the blank were mostly more negative than the measured ones. This layer's mean shift is negative from the blank and positive from the stack with no layer, so the calculation doesn't show which way it moves a threshold.", "threshold_shift_of_all_cells_V": {"mean": -0.051, "standard_error": 0.069, "cells": 128, "mean_from_the_stack_with_no_layer": 0.214}, "r2SCAN": {"vacuum_step_hafnia_less_silica_eV": -1.15, "slab_gap_eV": 4.106, "highest_filled_state_shares": {"O": 0.95, "Si": 0.0, "Hf": 0.05, "Be": 0.0, "Ta": 0.0}, "lowest_empty_state_shares": {"O": 0.33, "Si": 0.0, "Hf": 0.05, "Be": 0.01, "Ta": 0.61}, "threshold_shift_V": -0.443, "largest_force_left_eV_per_angstrom": 0.062, "dopants": {"Be": {"effective_coordination_number": 2.94, "oxygen_bond_angstrom": 1.531, "share_of_its_oxygens_on_Si": 0.43, "share_of_its_oxygens_on_Hf": 0.0}, "Ta": {"effective_coordination_number": 4.92, "oxygen_bond_angstrom": 1.935, "share_of_its_oxygens_on_Si": 0.12, "share_of_its_oxygens_on_Hf": 0.56}}, "Si_O_Si_bridges": 46, "oxygens_on_one_Si": 4, "O_O_bonds": 0}, "structure_from_the_learned_potentials": {"cell_angstrom": [10.5, 10.5, 29.0], "elements": "O O O Si O O Si O O Si Si Si O O Si Si O Si O Si O Si Si Si O O Si O Si O O O Si Si O O Si O O Si O O Si O O O O O O O O O O Si O Si Si O O Si O O O O O O O O Si O O O O O O O Hf Hf Hf Hf Hf Hf O Hf O Hf O O O O Hf O Hf O O O Hf O O Hf O O O O O O Hf Hf O O O O Hf Hf O O O O O O O O O O Hf O O O O O Hf Hf Hf Hf O Hf O Hf O O O O O Hf Be O O O O Ta Ta O O O O O O O Ta O Be Ta O O O Ta Ta O O", "tags": "1001000010000011101111011111001000101000010000101111001100011000011101012112222121111112122211222211221111112121212121112122212122112222121212211111111111111111111111111", "positions_angstrom": [[1.859, 10.1, 12.876], [1.394, 6.51, 7.316], [8.62, 4.161, 5.059], [0.418, 6.646, 10.99], [8.257, 10.079, 8.598], [5.277, 7.773, 5.53], [3.845, 8.242, 6.098], [9.301, 0.424, 6.497], [4.842, 8.296, 10.034], [4.896, 7.31, 8.809], [1.675, 0.043, 8.684], [8.517, 4.153, 8.187], [9.757, 8.275, 7.23], [2.667, 0.768, 7.647], [7.921, 10.27, 10.176], [7.069, 2.409, 10.958], [5.67, 2.336, 11.815], [6.628, 7.547, 6.384], [4.223, 5.958, 9.462], [2.702, 0.255, 11.744], [4.044, 2.112, 9.766], [5.885, 6.796, 12.532], [4.367, 3.67, 6.101], [5.35, 9.272, 11.182], [8.562, 9.081, 11.095], [9.754, 5.62, 11.498], [8.253, 5.105, 11.108], [0.195, 7.924, 12.043], [2.022, 5.938, 5.933], [6.277, 7.185, 7.951], [6.327, 10.231, 10.356], [3.202, 4.806, 5.967], [3.911, 0.792, 6.637], [8.727, 9.536, 7.148], [6.537, 2.644, 9.418], [3.847, 7.892, 7.702], [9.222, 8.598, 12.485], [3.892, 2.138, 5.679], [4.679, 3.568, 7.691], [0.535, 7.675, 8.036], [0.061, 2.708, 6.227], [7.932, 3.612, 11.609], [7.195, 4.681, 5.729], [7.486, 8.92, 6.316], [1.434, 8.998, 8.28], [0.747, 5.16, 5.217], [8.451, 7.623, 13.516], [3.81, 9.864, 5.856], [0.067, 7.118, 9.491], [8.191, 1.212, 10.883], [6.078, 8.41, 12.349], [2.986, 1.823, 12.088], [7.202, 4.192, 7.267], [10.064, 4.243, 5.878], [7.042, 6.057, 11.646], [3.533, 5.702, 10.927], [5.148, 2.332, 8.619], [7.341, 6.294, 5.668], [0.371, 0.977, 8.483], [4.132, 2.622, 11.303], [2.096, 0.067, 10.239], [2.702, 7.331, 5.344], [9.688, 4.899, 7.33], [8.979, 2.593, 8.303], [5.714, 4.137, 5.251], [1.951, 6.129, 11.044], [3.71, 4.168, 11.337], [8.248, 5.024, 9.498], [9.943, 1.676, 7.352], [2.507, 10.33, 16.444], [5.21, 1.019, 7.632], [4.178, 10.102, 11.81], [9.995, 0.861, 23.941], [10.404, 7.088, 19.651], [7.599, 10.371, 14.584], [1.246, 3.254, 21.925], [2.998, 4.672, 22.407], [1.246, 2.009, 23.513], [8.252, 7.254, 23.516], [10.301, 5.917, 17.872], [6.498, 4.673, 22.406], [8.141, 3.199, 19.78], [3.781, 2.367, 16.042], [8.47, 8.091, 19.806], [4.936, 9.898, 18.189], [5.258, 3.574, 16.53], [6.471, 7.319, 19.894], [8.257, 8.503, 21.934], [8.444, 4.94, 14.753], [1.248, 5.782, 22.126], [9.999, 9.918, 22.419], [1.249, 8.504, 21.933], [1.368, 3.128, 19.73], [10.032, 9.634, 20.246], [10.002, 8.55, 23.896], [2.997, 8.552, 23.889], [8.247, 2.007, 23.511], [2.996, 3.304, 23.882], [4.025, 5.279, 16.119], [6.522, 5.752, 18.605], [9.996, 3.303, 23.887], [4.747, 0.534, 22.123], [9.432, 2.338, 14.477], [3.071, 1.999, 19.591], [6.385, 9.752, 20.34], [2.993, 7.212, 19.667], [4.714, 8.526, 19.717], [3.086, 5.698, 18.389], [4.749, 5.786, 22.118], [9.949, 4.071, 20.166], [6.495, 3.303, 23.877], [3.074, 4.519, 20.25], [2.995, 9.92, 22.416], [6.73, 0.481, 18.847], [3.002, 6.109, 23.935], [6.56, 4.532, 20.28], [8.249, 0.53, 22.127], [5.396, 1.869, 17.864], [1.605, 6.903, 17.244], [5.197, 10.481, 15.448], [2.997, 0.864, 23.938], [9.75, 4.233, 16.957], [1.245, 0.532, 22.128], [4.745, 3.26, 21.923], [6.497, 9.921, 22.415], [6.385, 1.943, 20.205], [6.499, 6.11, 23.934], [3.045, 9.636, 20.321], [8.253, 3.254, 21.925], [8.25, 5.783, 22.123], [9.932, 0.24, 18.13], [4.685, 2.989, 19.859], [4.746, 2.009, 23.507], [4.75, 7.256, 23.513], [9.998, 6.108, 23.939], [9.999, 4.669, 22.411], [7.388, 3.724, 17.894], [1.249, 7.255, 23.518], [6.703, 3.05, 15.354], [6.5, 8.552, 23.887], [9.863, 9.842, 13.325], [4.748, 8.508, 21.931], [6.495, 0.863, 23.936], [1.347, 8.512, 19.88], [6.427, 9.629, 15.188], [8.164, 9.436, 18.341], [1.046, 8.222, 14.593], [4.769, 4.446, 18.378], [6.62, 5.793, 16.493], [8.498, 3.284, 15.938], [9.265, 0.498, 14.866], [0.588, 1.708, 18.635], [10.39, 10.072, 16.078], [8.408, 6.329, 18.633], [8.557, 1.345, 19.234], [4.37, 6.51, 12.046], [4.851, 7.054, 17.922], [0.887, 9.231, 18.084], [1.612, 8.638, 16.259], [5.91, 6.399, 14.104], [0.928, 9.048, 13.295], [4.152, 0.64, 16.745], [6.553, 8.189, 15.721], [8.7, 1.366, 16.653], [3.492, 8.049, 15.75], [4.953, 6.94, 15.9], [7.993, 6.671, 15.168], [1.414, 4.612, 18.322], [9.408, 7.006, 16.299]]}, "structure_after_r2SCAN": {"cell_angstrom": [10.5, 10.5, 29.0], "elements": "O O O Si O O Si O O Si Si Si O O Si Si O Si O Si O Si Si Si O O Si O Si O O O Si Si O O Si O O Si O O Si O O O O O O O O O O Si O Si Si O O Si O O O O O O O O Si O O O O O O O Hf Hf Hf Hf Hf Hf O Hf O Hf O O O O Hf O Hf O O O Hf O O Hf O O O O O O Hf Hf O O O O Hf Hf O O O O O O O O O O Hf O O O O O Hf Hf Hf Hf O Hf O Hf O O O O O Hf Be O O O O Ta Ta O O O O O O O Ta O Be Ta O O O Ta Ta O O", "tags": "1001000010000011101111011111001000101000010000101111001100011000011101012112222121111112122211222211221111112121212121112122212122112222121212211111111111111111111111111", "positions_angstrom": [[1.989, 10.062, 12.884], [1.394, 6.51, 7.316], [8.62, 4.161, 5.059], [0.47, 6.616, 10.971], [8.257, 10.079, 8.598], [5.277, 7.773, 5.53], [3.845, 8.242, 6.098], [9.301, 0.424, 6.497], [4.865, 8.307, 10.024], [4.896, 7.31, 8.809], [1.675, 0.043, 8.684], [8.517, 4.153, 8.187], [9.757, 8.275, 7.23], [2.667, 0.768, 7.647], [7.97, 10.294, 10.173], [7.085, 2.42, 10.95], [5.699, 2.309, 11.816], [6.628, 7.547, 6.384], [4.252, 5.955, 9.462], [2.744, 0.27, 11.726], [4.055, 2.113, 9.772], [5.946, 6.817, 12.495], [4.367, 3.67, 6.101], [5.391, 9.289, 11.159], [8.661, 9.121, 11.068], [9.794, 5.606, 11.483], [8.286, 5.117, 11.094], [0.299, 7.916, 11.991], [2.022, 5.938, 5.933], [6.277, 7.185, 7.951], [6.383, 10.23, 10.346], [3.202, 4.806, 5.967], [3.911, 0.792, 6.637], [8.727, 9.536, 7.148], [6.54, 2.655, 9.414], [3.847, 7.892, 7.702], [9.349, 8.63, 12.435], [3.892, 2.138, 5.679], [4.679, 3.568, 7.691], [0.535, 7.675, 8.036], [0.061, 2.708, 6.227], [7.934, 3.635, 11.602], [7.195, 4.681, 5.729], [7.486, 8.92, 6.316], [1.434, 8.998, 8.28], [0.747, 5.16, 5.217], [8.573, 7.656, 13.445], [3.81, 9.864, 5.856], [0.091, 7.089, 9.48], [8.226, 1.242, 10.865], [6.11, 8.435, 12.337], [2.993, 1.839, 12.086], [7.202, 4.192, 7.267], [10.064, 4.243, 5.878], [7.089, 6.104, 11.582], [3.584, 5.692, 10.934], [5.148, 2.332, 8.619], [7.341, 6.294, 5.668], [0.371, 0.977, 8.483], [4.164, 2.614, 11.313], [2.091, 0.072, 10.24], [2.702, 7.331, 5.344], [9.688, 4.899, 7.33], [8.979, 2.593, 8.303], [5.714, 4.137, 5.251], [1.996, 6.086, 11.025], [3.794, 4.169, 11.353], [8.264, 5.031, 9.488], [9.943, 1.676, 7.352], [2.777, 10.38, 16.339], [5.21, 1.019, 7.632], [4.239, 10.17, 11.737], [10.281, 0.958, 23.823], [10.674, 7.176, 19.555], [7.833, 10.43, 14.528], [1.532, 3.352, 21.807], [3.284, 4.769, 22.288], [1.531, 2.106, 23.395], [8.537, 7.351, 23.398], [10.559, 5.964, 17.801], [6.783, 4.77, 22.288], [8.423, 3.276, 19.664], [4.069, 2.419, 15.872], [8.744, 8.175, 19.7], [5.225, 9.981, 18.055], [5.511, 3.64, 16.42], [6.739, 7.409, 19.791], [8.543, 8.6, 21.816], [8.699, 4.989, 14.648], [1.533, 5.879, 22.008], [10.284, 10.015, 22.301], [1.535, 8.601, 21.815], [1.648, 3.21, 19.627], [10.313, 9.723, 20.13], [10.287, 8.647, 23.778], [3.283, 8.649, 23.771], [8.533, 2.104, 23.393], [3.281, 3.402, 23.763], [4.242, 5.354, 16.083], [6.781, 5.842, 18.516], [10.282, 3.4, 23.768], [5.032, 0.631, 22.004], [9.684, 2.387, 14.388], [3.348, 2.089, 19.511], [6.666, 9.846, 20.214], [3.271, 7.301, 19.541], [4.991, 8.624, 19.593], [3.354, 5.771, 18.269], [5.034, 5.883, 22.0], [10.227, 4.18, 20.031], [6.78, 3.4, 23.759], [3.358, 4.612, 20.132], [3.281, 10.017, 22.297], [7.012, 0.572, 18.722], [3.288, 6.206, 23.816], [6.841, 4.611, 20.168], [8.535, 0.627, 22.009], [5.653, 1.941, 17.729], [1.844, 6.973, 17.169], [5.408, 10.48, 15.282], [3.282, 0.961, 23.819], [10.018, 4.299, 16.842], [1.53, 0.629, 22.01], [5.03, 3.357, 21.805], [6.782, 10.018, 22.297], [6.67, 2.029, 20.079], [6.784, 6.207, 23.816], [3.327, 9.722, 20.197], [8.538, 3.352, 21.807], [8.535, 5.88, 22.004], [10.214, 0.313, 18.037], [4.967, 3.073, 19.751], [5.031, 2.107, 23.389], [5.036, 7.353, 23.395], [10.283, 6.205, 23.821], [10.284, 4.767, 22.293], [7.671, 3.779, 17.779], [1.534, 7.352, 23.399], [6.959, 3.125, 15.252], [6.785, 8.649, 23.768], [10.035, 9.846, 13.264], [5.034, 8.605, 21.812], [6.78, 0.96, 23.817], [1.636, 8.583, 19.771], [6.658, 9.654, 15.061], [8.451, 9.508, 18.231], [1.194, 8.18, 14.55], [5.053, 4.521, 18.275], [6.861, 5.84, 16.402], [8.756, 3.345, 15.846], [9.504, 0.558, 14.79], [0.86, 1.788, 18.544], [10.673, 10.155, 15.978], [8.67, 6.393, 18.555], [8.836, 1.424, 19.133], [4.421, 6.521, 12.039], [5.118, 7.145, 17.825], [1.161, 9.305, 17.982], [1.844, 8.694, 16.161], [6.044, 6.39, 14.048], [1.043, 9.016, 13.271], [4.424, 0.696, 16.594], [6.78, 8.223, 15.617], [8.941, 1.421, 16.568], [3.699, 8.094, 15.623], [5.168, 7.01, 15.81], [8.219, 6.698, 15.115], [1.691, 4.674, 18.213], [9.631, 7.048, 16.228]]}, "run_times": ["melt and quench of 2 cells with the learned potential PET-MAD, 64 runs (169 atoms): 2,091 to 5,476 s each on 4 vCPUs (AMD EPYC, Intel Xeon).", "r²SCAN relaxation, 128 runs (169 atoms): 141 to 1,250 s each on 16 vCPUs (AMD EPYC, Intel Xeon).", "HSE06 single point, 4 runs (169 atoms): 439 to 1,078 s each on 16 vCPUs (AMD EPYC, Intel Xeon)."]}